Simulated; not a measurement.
{"formula": "BaTe2", "space_group": "I4/mcm", "property": "lattice thermal conductivity", "of": {"temperature_K": 300}, "method": {"name": "the phonons' Boltzmann equation with three-phonon, four-phonon and isotope scattering, and wave-like tunnelling between branches, on forces from r²SCAN+rVV10", "program": "The DFT code, phono3py 4.13 and FourPhonon 1.3, with our own scripts for the force constants", "known_error": "In our test of r²SCAN near 300 K on 44 crystals that are bonded in three dimensions, it lay typically 13% above single crystals' measured values and 50% above polycrystals', and one in ten was off by a factor of 2."}, "notes": ["The conductivity is a mean over directions, for the perfect lattice as it is at 0 K, whether or not that survives to this temperature.", "The force constants were fitted to the forces in 108 randomly displaced supercells, with Born charges found by perturbation theory with r²SCAN.", "The strongest bonds set the cubic forces' share, which says little of a loosely held atom.", "The carriers' medians are weighted by the heat that each mode carries, and that of the free path needn't be the product of the other two. These medians follow whichever modes still carry the heat, so more scattering can raise them.", "Branches are counted from the lowest at each wavevector.", "The phonons' mesh has 2,178 wavevectors, and a listed mode's share of the heat is that of all its equivalent wavevectors together. The modes nearest Γ also stand for the longer waves that the mesh misses, so their shares, and those of the lowest frequencies, depend on the mesh.", "Tunnelling between branches is in the conductivity, and is left out of the shares of the heat and of the medians.", "The grains' walls are taken to scatter every phonon. The values by axis within one grain have the bulk crystal's tunnelling.", "Wavevectors q are in the reciprocal axes of the conventional cell.", "The values leave out spin–orbit coupling.", "The remaining notes are on the crystal's structure and ground state.", "Without spin–orbit coupling, a narrow gap in r²SCAN+rVV10 of a compound of Sb, Te, Hg or Tl can be too wide as well as too narrow."], "caution": "The crystal's structure or ground state is in some doubt; see the notes after the results.", "structure": {"cell": {"a": 7.204, "c": 8.925}, "sites": [["Ba", "4a", 0, 0, 0.25], ["Te", "8h", 0.1368, 0.6368, 0]], "relaxed_in": "r²SCAN+rVV10", "starting_structure": "a calculated one from the Materials Project"}, "values": {"conductivity_W_per_m_K": 1.6, "conductivity_by_axis_W_per_m_K": {"a": 1.6, "b": 1.6, "c": 1.6}, "isotopically_pure_conductivity_W_per_m_K": 1.6, "conductivity_in_100_nm_grains_W_per_m_K": 1.3, "conductivity_by_axis_within_one_100_nm_grain_W_per_m_K": {"a": 1.3, "b": 1.3, "c": 1.3}, "frequency_below_which_heat_is_carried_in_100_nm_grains_cm-1": {"50%": 43, "90%": 85}, "percent_of_heat_by_the_lowest_three_branches_in_100_nm_grains": 46, "lattice_thermal_diffusivity_mm2_per_s": 1.5, "isochoric_heat_capacity_MJ_per_m3_K": 1.05, "heat_carriers": {"median_free_path_nm": 9.9, "median_speed_km_per_s": 1.6, "median_lifetime_ps": 7.5, "percent_of_heat_capacity_that_carries_half_the_heat": 4.1}, "frequency_below_which_heat_is_carried_cm-1": {"50%": 39, "90%": 80}, "percent_of_heat_by_frequency_cm-1": {"0 to 10": 5, "10 to 20": 14, "20 to 30": 15, "30 to 40": 18, "40 to 50": 13, "50 to 60": 11, "60 to 70": 8, "70 to 80": 5, "80 to 90": 3, "90 to 100": 4, "over 100": 3}, "percent_of_heat_by_branch": {"1": 19, "2": 18, "3": 15, "4": 13, "5": 7, "6": 6, "7 to 18": 21}, "modes_that_carry_the_most_heat": [{"branch": 3, "at": "q = (1/11, 0, 0)", "equivalent_wavevectors": 4, "frequency_cm-1": 13, "speed_km_per_s": 3.0, "lifetime_ps": 65, "percent_of_heat": 2.5}, {"branch": 1, "at": "q = (1/11, 0, 1/9)", "equivalent_wavevectors": 8, "frequency_cm-1": 10, "speed_km_per_s": 1.6, "lifetime_ps": 120, "percent_of_heat": 2.1}, {"branch": 3, "at": "q = (0, 0, 1/9)", "equivalent_wavevectors": 2, "frequency_cm-1": 12, "speed_km_per_s": 2.9, "lifetime_ps": 100, "percent_of_heat": 1.8}, {"branch": 3, "at": "q = (1/11, 0, 1/9)", "equivalent_wavevectors": 8, "frequency_cm-1": 19, "speed_km_per_s": 3.1, "lifetime_ps": 24, "percent_of_heat": 1.6}, {"branch": 2, "at": "q = (1/11, 0, 0)", "equivalent_wavevectors": 4, "frequency_cm-1": 10, "speed_km_per_s": 2.3, "lifetime_ps": 70, "percent_of_heat": 1.5}, {"branch": 4, "at": "q = (2/11, 1/11, 1/9)", "equivalent_wavevectors": 16, "frequency_cm-1": 34, "speed_km_per_s": 3.1, "lifetime_ps": 13, "percent_of_heat": 1.4}, {"branch": 4, "at": "q = (1/11, 1/11, 1/9)", "equivalent_wavevectors": 8, "frequency_cm-1": 25, "speed_km_per_s": 3.3, "lifetime_ps": 15, "percent_of_heat": 1.1}, {"branch": 3, "at": "q = (1/11, 1/11, 0)", "equivalent_wavevectors": 4, "frequency_cm-1": 21, "speed_km_per_s": 3.5, "lifetime_ps": 22, "percent_of_heat": 1.0}], "heat_capacity_weighted_anharmonic_linewidth_percent_of_frequency": 2.6, "cubic_forces_at_classical_thermal_displacements_percent_of_harmonic": 23, "four_phonon_percent_of_heat_carrying_phonons_scattering": 10, "tunnelling_percent_of_conductivity": 6}, "ground_state": {"method": "r²SCAN+rVV10", "program": "dft", "energy_above_hull_meV_per_atom": 0, "magnetic_order": "none"}, "notes_on_the_results": {"notes": ["The conductivity would be 12% higher without four-phonon scattering, and 2% lower in the relaxation-time approximation.", "Our own correction for the longest sound waves, which phono3py's mesh samples poorly, gives 6% of the conductivity.", "Tunnelling isn't calculated again for the mean values without four-phonon scattering, with one isotope of each element and in grains, but is held at 0.10 W/(m K).", "By the fitted force constants, the lowest optical mode at Γ is 14 cm⁻¹, with 78% of its kinetic energy on Te and 22% on Ba; and the lowest mode of the waves that double the cell, at q = (1/2, 1/2, 0), is 30 cm⁻¹, moving the atoms mostly perpendicular to c, with 54% of its kinetic energy on Ba and 46% on Te. Under 40 cm⁻¹ the fit can be off by tens of cm⁻¹, and can hide a weak instability.", "A separate calculation of its harmonic spectrum, by frozen waves, found no imaginary mode at its own wavevectors.", "The remaining notes are on the crystal's structure and ground state.", "Learned potentials relaxed some other structures of this formula and put them higher, and DFT didn't calculate them, so one may still be lower."]}, "run_times": {"this_property": ["Drawing of randomly displaced supercells: 1 s on 4 vCPUs (AMD EPYC).", "r²SCAN+rVV10 single point, 76 runs: from 6 s (30 atoms, 6 k-points) to 18 s (30 atoms, 16 k-points) on 16 vCPUs (AMD EPYC), summing to 15 min.", "r²SCAN+rVV10 single point, 36 runs: from 16 s (18 atoms, 9 k-points) to 37 s (24 atoms, 2×2×2 k-mesh) on 4 vCPUs (AMD EPYC), summing to 14 min.", "r²SCAN DFPT permittivity and Born charges with their ground state (6 atoms, 75 k-points, 7×7×7 k-mesh for the density and further k-points of its own for the field's response): 83 s on 4 vCPUs (AMD EPYC).", "phono3py and FourPhonon, phonon Boltzmann transport with three-phonon scattering and randomly sampled four-phonon processes, after a fit of force constants to given forces (6 atoms, 2,178 three-phonon q-points): 3.0 min on 16 vCPUs (AMD EPYC).", "Together these used 5.8 vCPU-hours."]}}